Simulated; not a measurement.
{"formula": "ScAlTeO6", "space_group": "P-31c", "property": "point defect", "of": {"defect": "Sc on Al's site"}, "method": {"name": "HSE06 supercell at one k-point, with the atoms held where r²SCAN left them after a search in PBEsol, and corrected for its size", "program": "VASP 6.6.1, with our DFT code for the band gap and the permittivities, and pydefect 0.10.1 for the correction"}, "notes": ["Charges from +2 to −2 were calculated, in a supercell of 72 atoms whose images lie 9.9 Å apart. There, at one mean-value k-point, away from Γ, VASP relaxed 16 defect structures with PBEsol, and then, with r²SCAN, the best at each charge that the defect held. A relaxation stops, often at its first step in the second functional, once it is predicted to gain under 4 meV more in the first or 8 meV in the second, and that gain is counted. One that runs out of steps may have up to 50 meV left. The size correction (after Kumagai and Oba) uses a static permittivity of 13.3 to 13.4 by axis.", "An electron that might trap itself beside it wasn't sought.", "The remaining notes are on the crystal's structure and ground state.", "The gap in r²SCAN is typically 20 to 30% too narrow, by our tests."], "caution": "Some of these results are doubtful; see the notes after them.", "structure": {"cell": {"a": 4.957, "c": 9.149}, "sites": [["Sc", "2b", 0, 0, 0], ["Al", "2c", "1/3", "2/3", 0.25], ["Te", "2d", "2/3", "1/3", 0.25], ["O", "12i", 0.0026, 0.355, 0.1361]], "relaxed_in": "r²SCAN", "starting_structure": "a calculated one from the Alexandria database"}, "values": {"stable_charges": null, "transition_levels": null}, "ground_state": {"method": "r²SCAN", "program": "our DFT code", "energy_above_hull_meV_per_atom": 24, "magnetic_order": "none"}, "notes_on_the_results": {"notes": ["VASP then ran HSE06 on four of the defect's structures and on the perfect cell, with the atoms held. Those are the states that were stable in r²SCAN or might become so, with any other spin that lay lowest in PBEsol but that neither of the two could hold, and the hybrid hasn't tested any other charge. The valence-band top is the perfect cell's highest level, moved by r²SCAN's step from its k-point to the true top, and the gap of 5.3 eV is HSE06's by our DFT code. These values leave out spin–orbit coupling, which hardly changes the ground state's gap.", "Its levels in HSE06 aren't settled, since the study in r²SCAN, with self-interaction taken out, traps a hole on it, and the hybrid binds it less than that study does, and by under 0.6 eV if at all, on a structure from that study.", "Counting from the valence-band top, the study from r²SCAN's energies, in the same gap, has (+1/0) at 0.74 eV; (0/−2) at 4.61 eV. That study's energy at a charge of +1 isn't plain r²SCAN's, whose self-interaction tends to spread a carrier. The trapped hole's energy is taken from its orbital, as calculated in the same structure without that carrier. Not all of that study's levels are settled.", "These further numbers aren't settled. By HSE06's own states, at +1, 0, −1 and −2, (+1/0) lies 0.28 eV above the valence-band top, and (0/−2) lies 0.69 eV below the conduction-band bottom."], "on_the_method": {"known_error": "This sort of defect wasn't checked systematically, but donors' levels deeper than 0.1 eV were 0.3 eV from measured ones on average, and anion vacancies' 0.5 eV."}}, "run_times": {"this_property": ["Our DFT code, r²SCAN single point (18 atoms, 75 k-points): 7 s on 4 vCPUs (AMD EPYC).", "Our DFT code, HSE06 single point with band energies (18 atoms, 32 k-points, bands at 3 k-points): 35 s on 16 vCPUs (AMD EPYC).", "Our DFT code, r²SCAN single point with band energies (18 atoms, 144 k-points, bands at 4 k-points): 12 s on 4 vCPUs (AMD EPYC).", "Our DFT code, r²SCAN DFPT Γ-point phonons, permittivity and Born charges with their ground state (18 atoms, 75 k-points, further k-points of its own for the field's response): 35 s on 16 vCPUs (AMD EPYC).", "pydefect, finite-size charge corrections, 22 runs: 1 to 3 s each on 4 vCPUs (AMD EPYC), summing to 48 s.", "Its runs, timed or not, include those on the perfect crystal, and the semilocal search for the defect's structures."]}}